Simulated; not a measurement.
{"formula": "K3Mn2Cl2F5", "space_group": "I4/mmm", "property": "orbital make-up of the electronic states", "method": {"name": "r²SCAN+U (U = 1.7 eV on Mn), with Löwdin's projections of the states", "program": "our DFT code", "known_error": "In our tests on eleven compounds of Cr to Ni, VASP's U, which acts on other orbitals than our DFT code's, gave the d states 1 to 9 points more of the valence edge, in one made the lowest empty state another band's, and moved the d states' centre up by up to 0.4 eV and the anion's p down by up to 0.6 in the five where those were compared, while another choice of orbitals often changes a share by 10 to 60% of itself."}, "notes": ["Our DFT code projects the states on free atoms' orbitals, made orthogonal by Löwdin's method, and our own script averages over energy, so counts and shares are approximate.", "A shell's centre is the mean energy of the middle 80% of its filled states, over all its element's atoms, and its marks are the means around their 10% and 90% points. Its count includes its share of the bonds, so a formally empty shell has one too.", "What a shell has below the lowest energy that is counted, as in the 2s bands of N, O and F, is left out, so its count can be short.", "Energies are from the valence-band top, and states are counted down to −12 eV, or −17 for K 3p. A shell may have gaps between its marks, so its centre is a mean and needn't be a level. Weight in a distant band can pull a mark far out, and the centre too.", "The U lowers the filled states of the shell that it acts on and raises the empty ones, so these figures depend on its size.", "The shares of the highest filled and the lowest empty state are means over any states that are degenerate with them. Those within 0.3 eV can differ, since a flatter band nearby can outweigh that state.", "The remaining notes are on the crystal's structure and ground state.", "In our tests on five chlorides and bromides, the gap in r²SCAN with a U was up to 1.5 eV too narrow. We have tested no fluoride, whose gap may be several eV too narrow.", "r²SCAN+U can choose the wrong magnetic order, or give one to a crystal that really has none."], "caution": "Some of these results are doubtful; see the notes after them.", "structure": {"cell": {"a": 4.272, "c": 23.717}, "sites": [["K", "2a", 0, 0, 0], ["K", "4e", 0, 0, 0.1699], ["Mn", "4e", 0, 0, 0.4123], ["Cl", "4e", 0, 0, 0.3062], ["F", "2b", 0, 0, 0.5], ["F", "8g", 0, 0.5, 0.085]], "relaxed_in": "r²SCAN+U (U = 1.7 eV on Mn)", "starting_structure": "a calculated one from the Alexandria database"}, "values": {"filled_shells": {"K 3p": {"electrons_per_atom": 6.0, "centre_eV": -12.14, "lower_mark_eV": -12.3, "upper_mark_eV": -12.0}, "Mn 3d": {"electrons_per_atom": 5.2, "centre_eV": -1.77, "lower_mark_eV": -4.7, "upper_mark_eV": -0.2}, "Cl 3p": {"electrons_per_atom": 5.7, "centre_eV": -2.08, "lower_mark_eV": -3.1, "upper_mark_eV": -1.2}, "F 2p": {"electrons_per_atom": 5.8, "centre_eV": -3.93, "lower_mark_eV": -5.2, "upper_mark_eV": -2.5}}, "shares_within_0.3_eV_of_the_valence_band_top_percent": {"Mn 3d": 65, "F 2p": 19, "Cl 3p": 13, "the rest": 3}, "shares_within_0.3_eV_of_the_conduction_band_bottom_percent": {"Cl 3p": 2, "F 2p": 1, "Mn 3d": 1, "the rest": 96}, "shares_of_the_highest_filled_state_percent": {"Mn 3d": 59, "Cl 3p": 22, "F 2p": 17, "the rest": 2}, "shares_of_the_lowest_empty_state_percent": {"Cl 3p": 1, "the rest": 98}}, "ground_state": {"method": "r²SCAN+U", "program": "our DFT code", "energy_above_hull_meV_per_atom": 0, "magnetic_order": "antiferromagnetic"}, "notes_on_the_results": {"notes": ["The highest energy at which K 3p holds most of the states is −11.85 eV, and the next band begins 5.90 eV above that.", "The rest of the states lies in shells that aren't named, such as most elements' outer s, or in no orbital, as between the atoms. At the conduction-band bottom it is so large that the named shells are a poor description. Most metals' empty p shells aren't projected on, so their neighbours' counts and shares take in part of that weight."]}, "run_times": {"this_property": ["Our DFT code, r²SCAN+U single point with density of states (24 atoms, 100 k-points, 900-point k-mesh for the density of states, spin-polarised): 3.5 min on 16 vCPUs (AMD EPYC)."]}}